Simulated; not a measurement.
{"formula": "Ti2Zn3", "space_group": "I4/mmm", "property": "magnetic moments under pressure", "method": {"name": "r²SCAN, from cells of slightly less and more volume with the shape and atoms relaxed, at 0 K", "program": "dft", "known_error": "In our tests of r²SCAN on three strongly magnetic metals, the net moment's fall with pressure was within 12% of the measured one in two of them, but three times too small in YFe₂, and in 29 crystals whose d ln m/d ln V was 1 or more, another meta-GGA found no magnetic order in half, and typically differed by a factor of two in the rest."}, "notes": ["The remaining notes are on the crystal's structure and ground state.", "r²SCAN can give a metal moments that are too large, or that the real one lacks, and can choose the wrong order."], "structure": {"cell": {"a": 2.821, "c": 18.893}, "sites": [["Ti", "4e", 0, 0, 0.3977], ["Zn", "2a", 0, 0, 0], ["Zn", "4e", 0, 0, 0.2045]], "relaxed_in": "r²SCAN", "starting_structure": "a calculated one from the Alexandria database"}, "values": {"log_moment_slope_with_log_volume": 0.85, "hydrostatic_bulk_modulus_GPa": 112}, "ground_state": {"method": "r²SCAN", "program": "dft", "energy_above_hull_meV_per_atom": 34, "magnetic_order": "antiferromagnetic"}, "notes_on_the_results": {"notes": ["With 2% less and more volume (steps of 0.02 in ln V), and the shape and atoms relaxed, in the same magnetic order, the pressure changes by +2.34 and −2.14 GPa, which is a bulk modulus of 112 GPa. Each 1% of volume changes a by 0.33% and c by 0.35%.", "The integral of the spin density's size, which is 0.40 μB per atom, changes by −1.67% when squeezed and by +1.74% when stretched, so d ln m/d ln V is 0.85."]}, "run_times": {"this_property": ["r²SCAN relaxation in a fixed cell, 5 runs (10 atoms, 676 k-points, spin-polarised): from 8 s (1 step) to 33 s (2 steps) on 16 vCPUs, summing to 1.8 min."]}}